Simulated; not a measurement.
{"formula": "LaInSn2", "space_group": "P4/mmm", "property": "optical response and colour of a metal", "method": {"name": "r²SCAN", "program": "dft", "known_error": "In our tests on 21 metals, its reflectance near 633 nm missed the measured one by 4 percentage points in the median, but by 19 to 28 in copper, TiN and AuAl₂, and in an earlier test by 38 in VN."}, "notes": ["The spectrum is that of independent particles, without local fields or spin–orbit coupling. The free electrons' damping isn't calculated, but taken as 0.1 eV. The transitions between bands are smeared by 0.1 eV, and their lifetimes, which would smooth peaks and dips, are left out.", "A reflectance is a flat surface's at normal incidence, and the colour is that of its mirror reflection in daylight. They and ε are means over polarisations. The film is free-standing and has that mean ε, and the sunlight is AM1.5G. The sphere is far smaller than the wavelength, and a value for a range is a mean over photon energy.", "r²SCAN misplaces the f levels of La, so the transitions from or to them are unreliable.", "The lowest plasmon is taken as the first energy at which ε₁ rises through zero with an ε₂ under 2, or under 5 if that zero is sharp. The strongest peak of energy loss can lie far higher. Over 8 eV ε₁ often grazes zero, so the plasmon can be many eV wide, and another zero could have counted. Its energy hasn't been tested against measurement."], "values": {"unscreened_plasma_energy_of_free_electrons_eV": 6.16, "least_unscreened_plasma_energy_over_polarisations_eV": 5.86, "polarisation_of_plasmon_and_onset": "none, as they are those of the mean ε", "lowest_plasmon_eV": 12.96, "interband_onset_eV": null, "reflectance_percent": {"450 nm": 64, "550 nm": 68, "633 nm": 72, "650 nm": 74}, "permittivity_at_633_nm": {"ε1": -15, "ε2": 17}, "interband_ε2": {"0.5 eV": 97, "0.75 eV": 77, "1 eV": 49, "1.25 eV": 38, "1.5 eV": 30, "2 eV": 16, "3 eV": 12, "5 eV": 6.9}, "plasmonic_quality_−ε1/ε2_at_633_nm": 0.9, "colour_CIELAB": {"L*": 86, "a*": 1, "b*": 3, "C*": 4}, "sunlight_absorbed_by_an_opaque_piece_percent": 26, "daylight_through_a_10_nm_film_percent": 23, "width_of_hyperbolic_range_eV": 0.0, "absorption_of_a_small_sphere_in_water_um2_per_um3": {"400 to 700 nm": 15, "700 to 1350 nm": 2.7}, "mean_interband_ε2_from_800_to_2500_nm": 56}, "structure": {"cell": {"a": 4.807, "c": 4.751}, "sites": [["La", "1a", 0, 0, 0], ["In", "1c", 0.5, 0.5, 0], ["Sn", "2e", 0, 0.5, 0.5]], "relaxed_in": "r²SCAN", "starting_structure": "a calculated one from the Open Quantum Materials Database"}, "ground_state": {"method": "r²SCAN", "program": "dft", "energy_above_hull_meV_per_atom": 0, "magnetic_order": "none"}, "notes_on_the_results": {"notes": ["The free electrons' plasma energy is 6.16 eV (6.3 across c and 5.9 along c). With the transitions between bands, the lowest plasmon lies at 12.96 eV, where the mean ε₁ rises through zero and ε₂, with the free electrons' part, is 0.24.", "The mean ε₂ of the transitions between bands is already over 1 at 0.3 eV, the lowest energy that is looked at, so no onset is given. A clear window, in which it stays under 1 just above the plasmon, is looked for only where the plasmon lies under 5 eV.", "At 633 nm, depending on the polarisation, it reflects 73% across c and 70% along c, a contrast of 3 points.", "The absorption of a small sphere of it in water has no strong, clear peak between 0.5 and 5 eV, but rises to 78 μm² per μm³ by 5 eV. The sphere's plasmon needs ε₁ near −3.5 and a small ε₂."]}, "run_times": {"this_property": ["r²SCAN single point with independent-particle optics (4 atoms, 588 k-points, 43 empty bands, k·p interpolation between the k-points): 7.5 min on 4 vCPUs (AMD EPYC)."]}}